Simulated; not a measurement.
{"formula": "HfCuGe2", "space_group": "P4/nmm", "property": "phonon-limited electrical resistivity", "method": {"name": "Harmonic phonons and their coupling to the electrons by linear response in r²SCAN, without spin–orbit coupling, and then the Boltzmann equation, whose result our own script scales to the converged plasma energy", "program": "dft", "known_error": "In our tests it gave 0.35 to 1.6 times the measured resistivities of 37 compounds, and typically 0.85 times."}, "notes": ["The mesh of phonons stands for a supercell 11 Å wide. The electrons' smearing of 0.4 eV, with which the phonons were calculated, can hide a weak charge-density wave. For the sums over the Fermi surface, the phonons and their coupling were interpolated onto a much denser mesh.", "The resistivity that is given without an axis is the inverse of the conductivity's mean over directions, the mean free path is a mean too, and the plasma energy a root mean square.", "The mean free path isn't scaled to the converged plasma energy, and its convergence with the mesh for the Fermi surface wasn't checked. With an eighth of the points on the mesh for the Fermi surface, the resistivity comes out within 1%, and the wire's differs by under 1%. The full mesh's density of states is within 3% of the converged one. The phonons' own mesh wasn't refined. At q = (0.5, 0, 0), q = (0.5, 0, 0.5), q = (0.5, 0.5, 0) and q = (0.5, 0.5, 0.5) in the reciprocal axes of the cell that is given, where a distortion would double the primitive cell, the phonons are merely interpolated, so an instability there could be missed.", "In our tests on 20 superconductors, λ in r²SCAN was typically 1.5 times the value inferred from experiment."], "structure": {"origin_choice": 2, "cell": {"a": 3.766, "c": 9.101}, "sites": [["Hf", "2c", 0.25, 0.25, 0.2627], ["Cu", "2a", 0.75, 0.25, 0], ["Ge", "2b", 0.75, 0.25, 0.5], ["Ge", "2c", 0.25, 0.25, 0.8258]], "relaxed_in": "r²SCAN", "starting_structure": "a calculated one from the Materials Project"}, "values": {"resistivity_300K_microohm_cm": 21, "resistivity_by_axis_300K_microohm_cm": {"a": 18, "c": 36}, "resistivity_rise_300K_percent_per_K": 0.36, "resistivity_77K_microohm_cm": 3.3, "resistivity_of_8nm_wire_along_best_of_three_axes_300K_microohm_cm": 33, "current_weighted_mean_free_path_300K_nm": 7.1, "drude_lifetime_300K_fs": 9.5, "electronic_thermal_conductivity_by_wiedemann_franz_300K_W_per_m_K": 34, "plasma_energy_eV": 4.9, "plasma_energy_by_axis_eV": {"a": 5.4, "c": 3.8}, "root_mean_square_fermi_speed_1e6_m_per_s": 0.63, "states_of_both_spins_at_fermi_level_per_eV_per_atom": 0.37, "electron_phonon_coupling_lambda": 0.44, "transport_electron_phonon_coupling": 0.45, "phonon_energy_below_which_half_of_the_transport_coupling_lies_meV": 17, "phonon_energy_below_which_half_of_the_resistivity_at_77K_lies_meV": 15}, "ground_state": {"method": "r²SCAN", "program": "dft", "energy_above_hull_meV_per_atom": 0, "magnetic_order": "none"}, "notes_on_the_results": {"notes": ["In μΩ cm, the resistivity is 1207 times the transport coupling, λ_tr, over the square of the plasma energy in eV, times 0.96 for how fully 300 K excites the phonons, and times 0.99 for the rest: the current favours the states that scatter least, and the bands change within kT of the Fermi level. The rise with temperature and the value at 77 K are by Ziman's formula, which at 77 K lay 10 to 80% above the full Boltzmann equation in our tests.", "The wire is a square one along a, the best of three directions at right angles, whose walls scatter every electron diffusely. Wires in other directions may differ: in our two tests on cubic metals, they gave up to 7% more in NiAl, and about twice as much in ReO₃."]}, "run_times": {"this_property": ["r²SCAN single point, 2 runs (8 atoms): 6 s (72 k-points) and 15 s (726 k-points) on 4 vCPUs (AMD EPYC).", "r²SCAN relaxation (8 atoms, 294 k-points, 2 steps): 10 s on 4 vCPUs (AMD EPYC).", "r²SCAN DFPT electron–phonon coupling with its ground state, Boltzmann resistivity and Eliashberg equations (8 atoms, 486 k-points, 18-point q-mesh, 9,216-point fine k- and q-mesh): 22 min on 60 vCPUs (Intel Xeon).", "Together these used 22 vCPU-hours."]}}